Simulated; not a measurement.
{"formula": "Ge", "space_group": "Fd-3m", "property": "point defect", "of": {"defect": "K on Ge's site"}, "method": {"name": "HSE06 supercell at one k-point, with the atoms relaxed from where r²SCAN left them after a search in PBEsol, and corrected for its size, with r²SCAN's changes of energy in a larger supercell of 128 atoms", "program": "VASP 6.6.1, with our DFT code for the band gap and the permittivities, and pydefect 0.10.1 for the correction", "known_error": "This sort of defect wasn't checked systematically, but donors' levels deeper than 0.1 eV were 0.3 eV from measured ones on average, and anion vacancies' 0.5 eV; those tests had no larger supercell and no relaxation in the hybrid. This method failed a later check on impurities in Ge, which was that check's only host with a gap under 1 eV. It missed 9 of 19 measured levels, and we allowed at most a fifth. With each missed one put at a band edge, it was off by 31% of the gap on average, and a guess of mid-gap by 24%. That leaves out 11 more, which it hadn't settled or hadn't been run for."}, "notes": ["Only the nearest neighbours are listed, so longer bonds may be left out.", "A shallow level's depth isn't the hybrid's own, since the model takes its mass and permittivity from the study in r²SCAN."], "caution": "Some of these results are doubtful; see the notes after them.", "structure": {"origin_choice": 2, "cell": {"a": 5.673}, "sites": [["Ge", "8a", 0.125, 0.125, 0.125]], "relaxed_in": "r²SCAN", "starting_structure": "a measured one from the Crystallography Open Database"}, "values": {"host_band_gap_eV": 0.77, "stable_charges": [0, -1], "further_charges_may_be_stable": true, "transition_levels": [{"charges": "0/-1", "above_valence_band_eV": 0.01, "below_conduction_band_eV": 0.75, "kind": "shallow acceptor"}]}, "ground_state": {"method": "r²SCAN", "program": "our DFT code", "energy_above_hull_meV_per_atom": 0, "magnetic_order": "none"}, "notes_on_the_results": {"notes": ["Charges from −1 to −3 were calculated, in a supercell of 54 atoms whose images lie 12.0 Å apart. There, at one mean-value k-point, away from Γ, VASP relaxed ten defect structures with PBEsol, and then, with r²SCAN, the best at each charge that the defect held. A relaxation stops, often at its first step in the second functional, once it is predicted to gain under 4 meV more in the first or 8 meV in the second, and that gain is counted. One that runs out of steps may have up to 50 meV left. The size correction (after Kumagai and Oba) uses a static permittivity of 17.5. Across a direct gap of only 0.37 eV that permittivity may be too large, and so the correction too small.", "VASP then relaxed the perfect cell and three of the defect's structures in HSE06, on the same lattice. The perfect cell's atoms hardly moved. The valence-band top is the perfect cell's highest level, moved by r²SCAN's step from its k-point to the true top, and the gap of 0.8 eV is HSE06's by our DFT code.", "With r²SCAN, VASP also relaxed the states that are stable or nearly so in a larger supercell, of 128 atoms whose images lie 16.0 Å apart, and corrected them likewise. That changed their energies by +0.49 eV at −1, +0.28 eV at −2 and +0.17 eV at −3. HSE06 wasn't run in that cell, and its energies at those charges are given the same changes. A still larger cell might move a level by up to as much again, either way.", "As the Fermi level rises through the gap, the defect's charge goes from 0 to −1. (0/−1) is shallow: no supercell had that charge, and a hydrogen-like model with a calculated band mass of 0.27 free-electron masses binds it by roughly 0.012 eV. No positive state was found to be stable in the gap.", "Counting from the valence-band top, the study from r²SCAN's energies, in the same gap, has (0/−1) shallow, about 0.012 eV from the valence-band top by a hydrogen-like model; (−1/−2) at 0.68 eV.", "At a charge of −1, it has 8 Ge at 2.80 to 3.41 Å, where Ge had 4 Ge at 2.46 Å, and lies 1.5 Å off the site, and one Ge atom has moved 1.3 Å away from the defect's site.", "At a charge of −3 it can rearrange, but the best such structure that was found misses being stable by 0.14 eV where it comes nearest: it has 7 Ge at 2.84 to 3.28 Å, where Ge had 4 Ge at 2.46 Å, and lies 1.4 Å off the site, and one Ge atom has moved 1.7 Å away from the defect's site.", "The defect's own relaxation in HSE06 gained 0.01 eV at −1, 0.01 eV at −2 and 0.01 eV at −3.", "No run was made at a charge of 0, so a deeper state there isn't ruled out. No run was made at a positive charge, since the search stops where PBEsol shows no level of the defect's own for more holes, so such a state isn't ruled out.", "The functionals r²SCAN, HSE06 and DD-RSH-CAM agree that this defect can turn negative (an acceptor level), but not on its charges: in r²SCAN it is stable at a charge of 0, −1 and −2; in HSE06 and DD-RSH-CAM at 0 and −1. A level counts here however deep it is, and needn't dope the crystal. Further charges may be stable in each. The one level that can be compared is (0/−1): r²SCAN, HSE06 and DD-RSH-CAM make it shallow by the same hydrogen-like model, and differ by under 1% of the gap. These results aren't independent: each hybrid starts from r²SCAN's structures and spins and tries no other charge, and r²SCAN takes HSE06's band edges.", "Across a series of dopants on Ge's site in this crystal, r²SCAN, HSE06 and DD-RSH-CAM mostly agree on the trend of the levels that all three give as values. Among 17 dopants, 51 pairs of those levels have the same charges and lie at least 5% of the gap apart in some functional, and all three put 48 of these pairs in the same order. That leaves out any level that one of them doesn't settle, on which they may agree less. On whether a dopant can turn positive, negative, both or neither anywhere in the gap, they agree for 21 of the 24 whose stable charges all three give.", "The remaining notes are on the crystal's structure and ground state.", "In r²SCAN, a gap as narrow as this crystal's is often half the real one, or less."]}, "run_times": {"this_property": ["Our DFT code, r²SCAN single point (2 atoms, 6×6×6 k-mesh): 4 s on 4 vCPUs (Intel Xeon).", "Our DFT code, HSE06 single point with band energies (2 atoms, 7×7×7 k-mesh, bands at 3 k-points): 10 s on 16 vCPUs (AMD EPYC).", "Our DFT code, r²SCAN single point with band energies (2 atoms, 7×7×7 k-mesh, bands at 4 k-points): 5 s on 4 vCPUs (Intel Xeon).", "Our DFT code, r²SCAN DFPT Γ-point phonons, permittivity and Born charges with their ground state (2 atoms, 9×9×9 k-mesh, further k-points of its own for the field's response): 20 s on 4 vCPUs (Intel Xeon).", "pydefect, finite-size charge corrections, 19 runs: 2 to 3 s each on 4 vCPUs (AMD EPYC), summing to 51 s.", "Its runs, timed or not, include those on the perfect crystal, and the semilocal search for the defect's structures."]}}